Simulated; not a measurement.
{"formula": "CoPdF6", "space_group": "R-3", "property": "lattice thermal conductivity", "of": {"temperature_K": 300}, "method": {"name": "the phonons' Boltzmann equation with three-phonon, four-phonon and isotope scattering but none by spins, and wave-like tunnelling between branches, on forces from r²SCAN+U", "program": "The DFT code, phono3py 4.13 and FourPhonon 1.3, with our own scripts for the force constants", "known_error": "In our test of r²SCAN near 300 K on 44 crystals that are bonded in three dimensions, it lay typically 13% above single crystals' measured values and 50% above polycrystals', and one in ten was off by a factor of 2. None of those was a metal or a magnet, or held hydrogen."}, "notes": ["The conductivity is a mean over directions, for the perfect lattice as it is at 0 K, whether or not that survives to this temperature.", "The force constants were fitted to the forces in 170 randomly displaced supercells, with Born charges found by perturbation theory with PBEsol+U, on the crystal as relaxed in that, with a U of 3.32 eV on Co.", "The forces are those of the ferromagnetic state that was calculated, at 0 K. Heat that the spins carry is left out, and so is their scattering of phonons. That scattering would lower the lattice's part, above all where the spins are disordered. In our test at 300 K, MnF₂, MnO and MnTe, and NiO and Fe₂O₃ with a U, came out at 0.7 to 1.4 times their measured conductivities, but Cr₂O₃ at 3.4 times.", "The strongest bonds set the cubic forces' share, which says little of a loosely held atom.", "The carriers' medians are weighted by the heat that each mode carries, and that of the free path needn't be the product of the other two. These medians follow whichever modes still carry the heat, so more scattering can raise them.", "Branches are counted from the lowest at each wavevector.", "The phonons' mesh has 1,089 wavevectors, and a listed mode's share of the heat is that of all its equivalent wavevectors together. The modes nearest Γ also stand for the longer waves that the mesh misses, so their shares, and those of the lowest frequencies, depend on the mesh.", "Tunnelling between branches is in the conductivity, and is left out of the shares of the heat and of the medians.", "The crystal is taken as perfectly ordered, and any mixing of its elements on one kind of site, as in a solid solution, would usually lower the conductivity, and greatly if their masses differ widely.", "The heat capacity and the diffusivity too are the vibrations' alone.", "Wavevectors q are in the reciprocal axes of the conventional cell.", "The remaining notes are on the crystal's structure and ground state.", "In our tests on five chlorides and bromides, the gap in r²SCAN with a U was up to 1.5 eV too narrow. We have tested no fluoride, whose gap may be several eV too narrow.", "r²SCAN+U can choose the wrong magnetic order, or give one to a crystal that really has none."], "structure": {"cell": {"a": 4.966, "c": 13.575}, "sites": [["Co", "3a", 0, 0, 0], ["Pd", "3b", 0, 0, 0.5], ["F", "18f", 0.0077, 0.3573, 0.2486]], "relaxed_in": "r²SCAN+U (U = 2.3 eV on Co)", "starting_structure": "a calculated one from the Alexandria database"}, "values": {"conductivity_W_per_m_K": 11, "conductivity_by_axis_W_per_m_K": {"a": 9.1, "b": 9.1, "c": 13}, "isotopically_pure_conductivity_W_per_m_K": 11, "conductivity_in_100_nm_grains_W_per_m_K": 7.3, "conductivity_by_axis_within_one_100_nm_grain_W_per_m_K": {"a": 6.5, "b": 6.5, "c": 9.2}, "frequency_below_which_heat_is_carried_in_100_nm_grains_cm-1": {"50%": 77, "90%": 187}, "percent_of_heat_by_the_lowest_three_branches_in_100_nm_grains": 84, "lattice_thermal_diffusivity_mm2_per_s": 3.7, "isochoric_heat_capacity_MJ_per_m3_K": 2.82, "heat_carriers": {"median_free_path_nm": 32, "median_speed_km_per_s": 3.2, "median_lifetime_ps": 9.9, "percent_of_heat_capacity_that_carries_half_the_heat": 2.1}, "frequency_below_which_heat_is_carried_cm-1": {"50%": 67, "90%": 144}, "percent_of_heat_by_frequency_cm-1": {"0 to 50": 35, "50 to 100": 45, "100 to 150": 10, "150 to 200": 3, "200 to 250": 1, "250 to 300": 2, "over 300": 3}, "percent_of_heat_by_branch": {"1": 37, "2": 32, "3": 19, "4": 1, "5": 1, "6": 2, "7 to 24": 8}, "modes_that_carry_the_most_heat": [{"branch": 1, "at": "q = (1/11, 0, 0)", "equivalent_wavevectors": 6, "frequency_cm-1": 18, "speed_km_per_s": 4.1, "lifetime_ps": 72, "percent_of_heat": 4.7}, {"branch": 2, "at": "q = (1/11, 0, 0)", "equivalent_wavevectors": 6, "frequency_cm-1": 20, "speed_km_per_s": 4.2, "lifetime_ps": 47, "percent_of_heat": 3.2}, {"branch": 3, "at": "q = (1/11, 0, 0)", "equivalent_wavevectors": 6, "frequency_cm-1": 30, "speed_km_per_s": 5.0, "lifetime_ps": 24, "percent_of_heat": 2.3}, {"branch": 2, "at": "q = (0, 1/11, 1/3)", "equivalent_wavevectors": 6, "frequency_cm-1": 26, "speed_km_per_s": 3.2, "lifetime_ps": 55, "percent_of_heat": 2.2}, {"branch": 1, "at": "q = (1/11, 0, 1/3)", "equivalent_wavevectors": 6, "frequency_cm-1": 22, "speed_km_per_s": 2.1, "lifetime_ps": 82, "percent_of_heat": 1.4}, {"branch": 3, "at": "q = (0, 0, 1/3)", "equivalent_wavevectors": 2, "frequency_cm-1": 37, "speed_km_per_s": 4.5, "lifetime_ps": 36, "percent_of_heat": 1.3}, {"branch": 1, "at": "q = (2/11, 0, 0)", "equivalent_wavevectors": 6, "frequency_cm-1": 36, "speed_km_per_s": 4.0, "lifetime_ps": 26, "percent_of_heat": 1.2}, {"branch": 2, "at": "q = (1/11, 1/11, 1/3)", "equivalent_wavevectors": 6, "frequency_cm-1": 37, "speed_km_per_s": 3.7, "lifetime_ps": 29, "percent_of_heat": 1.2}], "heat_capacity_weighted_anharmonic_linewidth_percent_of_frequency": 2.1, "cubic_forces_at_classical_thermal_displacements_percent_of_harmonic": 17, "four_phonon_percent_of_heat_carrying_phonons_scattering": 8, "tunnelling_percent_of_conductivity": 3}, "ground_state": {"method": "r²SCAN+U", "program": "dft", "energy_above_hull_meV_per_atom": 0, "magnetic_order": "ferromagnetic"}, "notes_on_the_results": {"notes": ["The conductivity would be 8% higher without four-phonon scattering, and 1% lower in the relaxation-time approximation.", "Our own correction for the longest sound waves, which phono3py's mesh samples poorly, gives 9% of the conductivity.", "The grains' walls are taken to scatter every phonon. The conductivity in grains includes 0.33 W/(m K) of tunnelling, which was calculated again with the walls' scattering added to the modes' widths. The values by axis within one grain include tunnelling.", "Tunnelling isn't calculated again for the mean values without four-phonon scattering and with one isotope of each element, but is held at 0.33 W/(m K).", "By the fitted force constants, the lowest optical mode at Γ is 150 cm⁻¹, with 100% of its kinetic energy on F; and the lowest mode of the waves that double the cell, at q = (0, 1/2, 1), is 74 cm⁻¹, with 41% of its kinetic energy on Pd, 34% on F and 25% on Co. A mode can be low because its atoms are heavy, so these shares needn't show which atom is held most loosely.", "A separate calculation of its harmonic spectrum, by frozen waves, found no imaginary mode at its own wavevectors."]}, "run_times": {"this_property": ["Drawing of randomly displaced supercells: 2 s on 4 vCPUs (AMD EPYC).", "r²SCAN+U single point, 158 runs (spin-polarised): from 13 s (32 atoms, 12 k-points) to 1.9 min (40 atoms, 50 k-points) on 16 vCPUs (AMD EPYC), summing to 65 min.", "r²SCAN+U single point, 16 runs (24 atoms, 18 k-points, spin-polarised): 33 to 41 s each on 4 vCPUs (AMD EPYC), summing to 9.9 min.", "PBEsol+U single point, 5 runs (8 atoms, spin-polarised): from 5 s (4×4×4 k-mesh, light settings) to 14 s (432 k-points) on 4 vCPUs (AMD EPYC), summing to 37 s.", "PBEsol+U search for the lowest filling of the orbitals, 2 runs (8 atoms, 3×3×3 k-mesh, spin-polarised, light settings): 3 to 9 s each on 4 vCPUs (AMD EPYC).", "PBEsol+U relaxation (8 atoms, 98 k-points, spin-polarised, 6 steps): 12 s on 4 vCPUs (AMD EPYC).", "PBEsol+U single point with band energies, 3 runs (8 atoms, 432 k-points, spin-polarised): from 14 s (bands at 75 k-points) to 21 s (bands at 114 k-points) on 4 vCPUs (AMD EPYC), summing to 50 s.", "PBEsol+U DFPT permittivity and Born charges with their ground state (8 atoms, 245 k-points, further k-points of its own for the field's response, spin-polarised): 57 s on 16 vCPUs (AMD EPYC).", "phono3py and FourPhonon, phonon Boltzmann transport with three-phonon scattering and randomly sampled four-phonon processes, after a fit of force constants to given forces (8 atoms, 1,089 three-phonon q-points): 5.0 min on 16 vCPUs (AMD EPYC).", "Together these used 20 vCPU-hours."]}}